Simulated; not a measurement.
{"formula": "Sr2NiRhIn4", "space_group": "Amm2", "property": "optical response and colour of a metal", "method": {"name": "r²SCAN", "program": "dft", "known_error": "In our tests on 21 metals, its reflectance near 633 nm missed the measured one by 4 percentage points in the median, but by 19 to 28 in copper, TiN and AuAl₂, and in an earlier test by 38 in VN."}, "notes": ["The spectrum is that of independent particles, without local fields or spin–orbit coupling. The free electrons' damping isn't calculated, but taken as 0.1 eV. The transitions between bands are smeared by 0.1 eV, and their lifetimes, which would smooth peaks and dips, are left out.", "A reflectance is a flat surface's at normal incidence, and the colour is that of its mirror reflection in daylight. They and ε are means over polarisations. The film is free-standing and has that mean ε, and the sunlight is AM1.5G. The sphere is far smaller than the wavelength, and a value for a range is a mean over photon energy. The dip is the lowest clear local minimum from 390 to 750 nm, and its place is only rough.", "The lowest plasmon is taken as the first energy at which ε₁ rises through zero with an ε₂ under 2, or under 5 if that zero is sharp. The strongest peak of energy loss can lie far higher. Over 8 eV ε₁ often grazes zero, so the plasmon can be many eV wide, and another zero could have counted. Its energy hasn't been tested against measurement."], "structure": {"cell": {"a": 7.818, "b": 4.413, "c": 11.043}, "sites": [["Sr", "2a", 0, 0, 0], ["Sr", "2b", 0.5, 0, 0.1099], ["Ni", "2a", 0, 0, 0.2741], ["Rh", "2b", 0.5, 0, 0.8358], ["In", "4c", 0.1904, 0, 0.714], ["In", "4c", 0.3002, 0, 0.3929]], "relaxed_in": "r²SCAN", "starting_structure": "a calculated one from the Open Quantum Materials Database"}, "values": {"unscreened_plasma_energy_of_free_electrons_eV": 4.1, "least_unscreened_plasma_energy_over_polarisations_eV": 3.4, "polarisation_of_plasmon_and_onset": "along b", "lowest_plasmon_eV": 11.58, "interband_onset_eV": null, "reflectance_percent": {"450 nm": 47, "550 nm": 45, "633 nm": 53, "650 nm": 54}, "permittivity_at_633_nm": {"ε1": -2.7, "ε2": 13}, "dip_in_reflectance": {"wavelength_nm": 510, "reflectance_percent": 44}, "interband_ε2": {"0.5 eV": 63, "0.75 eV": 37, "1 eV": 30, "1.25 eV": 22, "1.5 eV": 17, "2 eV": 13, "3 eV": 12, "5 eV": 5.4}, "plasmonic_quality_−ε1/ε2_at_633_nm": 0.21, "colour_CIELAB": {"L*": 74, "a*": 6, "b*": 1, "C*": 6}, "sunlight_absorbed_by_an_opaque_piece_percent": 41, "daylight_through_a_10_nm_film_percent": 35, "width_of_hyperbolic_range_eV": 0.0, "absorption_of_a_small_sphere_in_water_um2_per_um3": {"400 to 700 nm": 21, "700 to 1350 nm": 6.6}, "mean_interband_ε2_from_800_to_2500_nm": 32}, "ground_state": {"method": "r²SCAN", "program": "dft", "energy_above_hull_meV_per_atom": 27, "magnetic_order": "none"}, "notes_on_the_results": {"notes": ["The free electrons' plasma energy is 4.10 eV (4.4 along a, 4.4 along b and 3.4 along c). The plasmon is given for light polarised along b, where the crystal conducts best. With the transitions between bands, the lowest plasmon lies at 11.58 eV, where that polarisation's ε₁ rises through zero and ε₂, with the free electrons' part, is 0.61.", "For light polarised along b, the ε₂ of the transitions between bands is already over 1 at 0.3 eV, the lowest energy that is looked at, so no onset is given. A clear window, in which it stays under 1 just above the plasmon, is looked for only where the plasmon lies under 5 eV.", "At 633 nm, by axis, ε is −3.3 + 8.1i along a, −5.5 + 11i along b and 0.59 + 20i along c. Depending on the polarisation, it reflects 49% along a, 57% along b and 54% along c, a contrast of 7 points by the unrounded values.", "The absorption of a small sphere of it in water has no strong, clear peak between 0.5 and 5 eV, but rises to 91 μm² per μm³ by 5 eV. The sphere's plasmon needs ε₁ near −3.5 and a small ε₂.", "From 2.19 eV to 3.20 eV, ε₁ is negative for one polarisation and positive for another, and that is the widest of several such stretches. But to count as hyperbolic it has to be larger in size than ε₂ in both, and no such range is 0.05 eV wide. Within that stretch it comes nearest at 2.81 eV, where ε is 4.1 + 13i along a, −0.95 + 10i along b and −3.7 + 12i along c."]}, "run_times": {"this_property": ["r²SCAN single point with independent-particle optics (8 atoms, 320 k-points, 74 empty bands, k·p interpolation between the k-points): 74 min on 4 vCPUs (AMD EPYC)."]}}